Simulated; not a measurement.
{"formula": "Y2Pd6P3", "space_group": "P-62m", "property": "Bader charges", "method": {"name": "r²SCAN, with Bader's analysis of the density", "program": "our DFT code", "known_error": "In our tests on over 100 crystals, our DFT code's and VASP's mean charges of an element differed by 0.01 e in the median, and by about 0.3 e at most, in perchlorates, where our DFT code's match a calculation with all the electrons."}, "notes": ["A Bader charge is not an oxidation state: in a salt it's usually smaller, and in an alloy it also counts how the atoms share the space.", "Our own script averages the atoms' charges, and gives any maximum of the density on a bond between two like atoms of a non-metal or metalloid to those atoms.", "Electrons between the atoms, as in an electride, count as an atom's unless the density has a maximum there."], "values": {"mean_charges_e": {"Y": 1.84, "Pd": -0.37, "P": -0.48}, "mean_basin_volumes_Å3": {"Y": 14.8, "Pd": 18.0, "P": 16.6}}, "structure": {"cell": {"a": 7.238, "c": 4.134}, "sites": [["Y", "2c", "1/3", "2/3", 0], ["Pd", "3f", 0.2157, 0, 0], ["Pd", "3g", 0.6884, 0, 0.5], ["P", "3g", 0.3669, 0, 0.5]], "relaxed_in": "r²SCAN", "starting_structure": "a calculated one from the Alexandria database"}, "ground_state": {"method": "r²SCAN", "program": "our DFT code", "energy_above_hull_meV_per_atom": 27, "magnetic_order": "none"}, "run_times": {"this_property": ["Our DFT code, r²SCAN single point with Bader charges (11 atoms, 588 k-points): 36 s on 4 vCPUs (AMD EPYC)."]}}